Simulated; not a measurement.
{"formula": "Ag3HgCl6", "space_group": "P2_1/c", "property": "orbital make-up of the electronic states", "method": {"name": "r²SCAN+rVV10, with Löwdin's projections of the states", "program": "our DFT code", "known_error": "In our tests on 61 crystals, our DFT code and VASP agreed within 0.05 eV on a centre and 1 point on a share nine times in ten, but another choice of orbitals often changes a share by 10 to 60% of itself, and typically moves a centre by 0.1 eV, or by 0.3 for an early metal's d and 0.7 for a metal's p."}, "notes": ["Our DFT code projects the states on free atoms' orbitals, made orthogonal by Löwdin's method, and our own script averages over energy, so counts and shares are approximate.", "A shell's centre is the mean energy of the middle 80% of its filled states, over all its element's atoms, and its marks are the means around their 10% and 90% points. Its count includes its share of the bonds, so a formally empty shell has one too.", "Energies are from the Fermi level, and states are counted down to −12 eV, or −17 for Hg 5d and Cl 3p. A shell may have gaps between its marks, so its centre is a mean and needn't be a level. Weight in a distant band can pull a mark far out, and the centre too.", "Densities of states are of both spins, and are converged to about 5%, except beside narrow peaks and in dips. Those at the Fermi level are averaged over about 0.1 eV, so beside a steep edge they take in its tail.", "The rest of the states lies in shells that aren't named, such as most elements' outer s, or in no orbital, as between the atoms. Most metals' empty p shells aren't projected on, so their neighbours' counts and shares take in part of that weight.", "These states are calculated without spin–orbit coupling, which would split Hg 5d.", "The remaining notes are on the crystal's structure and ground state.", "By the formula's charges, there are holes on its Ag, its Hg or its anions, which r²SCAN+rVV10 may spread too far. So the real crystal may have moments or a gap, as most other salts with such holes do in our calculations."], "caution": "The crystal's structure or ground state is in some doubt; see the notes after the results.", "structure": {"cell": {"a": 6.361, "b": 6.861, "c": 12.178, "beta": 121.02}, "sites": [["Ag", "2a", 0, 0, 0], ["Ag", "4e", 0.2233, 0.1165, 0.702], ["Hg", "2d", 0.5, 0, 0.5], ["Cl", "4e", 0.0794, 0.0736, 0.2575], ["Cl", "4e", 0.2501, 0.68, 0.0789], ["Cl", "4e", 0.4155, 0.178, 0.0947]], "relaxed_in": "r²SCAN+rVV10", "starting_structure": "a calculated one from the Alexandria database"}, "values": {"filled_shells": {"Ag 4d": {"electrons_per_atom": 9.8, "centre_eV": -2.66, "lower_mark_eV": -4.3, "upper_mark_eV": -1.1}, "Hg 5d": {"electrons_per_atom": 10.0, "centre_eV": -6.12, "lower_mark_eV": -6.7, "upper_mark_eV": -4.0}, "Cl 3p": {"electrons_per_atom": 5.5, "centre_eV": -2.91, "lower_mark_eV": -5.1, "upper_mark_eV": -0.9}}, "states_at_the_fermi_level_per_eV_per_atom": 0.55, "mean_states_per_eV_per_atom_in_ranges_from_the_fermi_level": {"−1.5 to 0 eV": 0.8, "−0.3 to 0 eV": 0.64, "0 to 0.3 eV": 0.33, "0 to 1.5 eV": 0.067}, "shares_at_the_fermi_level_percent": {"Cl 3p": 56, "Ag 4d": 41, "Hg 5d": 1, "the rest": 2}, "states_at_the_fermi_level_per_eV_per_atom_of_its_element": {"Ag 4d": 0.75, "Hg 5d": 0.051, "Cl 3p": 0.51}}, "ground_state": {"method": "r²SCAN+rVV10", "program": "our DFT code", "energy_above_hull_meV_per_atom": 41, "magnetic_order": "none"}, "notes_on_the_results": {"notes": ["Within 1.5 eV of the Fermi level the density of states, per eV and atom and averaged over about 0.1 eV, is highest (1.47) at −1.45 eV. Within 1.5 eV of the Fermi level it is lowest (0.000) at +1.00 eV.", "The remaining notes are on the crystal's structure and ground state.", "The crystal's relaxation moved far from the starting structure."]}, "run_times": {"this_property": ["Our DFT code, r²SCAN+rVV10 single point with density of states (20 atoms, 120 k-points, 770-point k-mesh for the density of states): 2.6 min on 16 vCPUs (Intel Xeon)."]}}